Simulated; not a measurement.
{"formula": "Hf3WAl8", "space_group": "R3m", "property": "plasma frequency and Fermi velocity", "method": {"name": "r²SCAN", "program": "The DFT code and BoltzTraP2 26.3.1", "known_error": "In our tests on 28 metals, its plasma frequencies missed the measured ones by 13% in the median and were mostly too high, most of all in the magnets Fe and FeSn, at 1.7 and 2.6 times the measured."}, "notes": ["BoltzTraP2 interpolated the bands from 826 irreducible k-points. The sums over the Fermi surface are at 300 K, without spin–orbit coupling. The plasma frequency is Drude's, unscreened. All electrons are taken to have one mean free path λ, which isn't calculated. Correlations that make electrons heavier are left out."], "values": {"plasma_frequency_eV": 3.39, "rms_fermi_velocity_1e5_m_per_s": 4.48, "resistivity_times_mean_free_path_1e-16_ohm_m2": 20.6, "lowest_plasma_frequency_eV": 3.32, "highest_plasma_frequency_eV": 3.53, "resistivity_times_mean_free_path_along_best_axis_1e-16_ohm_m2": 19.6, "resistivity_times_mean_free_path_along_worst_axis_1e-16_ohm_m2": 21.2}, "structure": {"cell": {"a": 5.178, "c": 25.424}, "sites": [["Hf", "3a", 0, 0, 0], ["Hf", "3a", 0, 0, 0.1274], ["Hf", "3a", 0, 0, 0.5053], ["W", "3a", 0, 0, 0.6262], ["Al", "3a", 0, 0, 0.3145], ["Al", "3a", 0, 0, 0.8151], ["Al", "9b", 0.1664, 0.8336, 0.3971], ["Al", "9b", 0.1661, 0.8339, 0.8987]], "relaxed_in": "r²SCAN", "starting_structure": "a calculated one from the Alexandria database"}, "ground_state": {"method": "r²SCAN", "program": "dft", "energy_above_hull_meV_per_atom": 92, "magnetic_order": "none"}, "notes_on_the_results": {"notes": ["The plasma frequency is 3.32 eV in the ab plane and 3.53 along c, with a root mean square of 3.39. On their own k-mesh, these sums have 0.36 states per eV and atom at the Fermi level.", "The resistivity times λ is 21.2 × 10⁻¹⁶ Ω m² in the ab plane and 19.6 along c, with a harmonic mean of 20.6."]}, "run_times": {"this_property": ["r²SCAN single point with band energies (12 atoms, 256 k-points, bands at 48 k-points): 35 s on 4 vCPUs (Intel Xeon).", "r²SCAN single point with band energies, 6 runs (12 atoms, 256 k-points): from 13 s (bands at 290 k-points) to 36 s (bands at 320 k-points) on 16 vCPUs, summing to 2.1 min.", "BoltzTraP2, band interpolation and Boltzmann transport, 4 runs (12 atoms, 5 bands): from 3 s (48 irreducible k-points) to 7 s (826 irreducible k-points) on 4 vCPUs (AMD EPYC), summing to 18 s.", "Together these used 37 vCPU-minutes."]}}